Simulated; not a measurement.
{"formula": "FeNi4Ir2", "space_group": "C2/m", "property": "Mössbauer parameters", "of": {"nucleus": "193Ir"}, "method": {"name": "r²SCAN", "program": "dft", "known_error": "These runs use the DFT code's usual PAW data, as the ground state did."}, "notes": ["The hyperfine field rests on the calculated magnetic order, leaves out its orbital and dipolar parts, which can be as large, and isn't given as a value. It has hardly been tested at this nucleus, and may be several times off.", "Spin–orbit coupling is left out, which can move the gradients at and beside Ir. In our tests it moved some heavy elements' by next to nothing, and Bi's in Bi₂Se₃ by over half.", "The gradients are those of the magnetic state, whose order, uneven filling of the orbitals or slight distortion can give a site a gradient or an asymmetry that the structure's symmetry forbids.", "Where the asymmetry is near 1, the signs and Vzz's axis say little.", "The remaining notes are on the crystal's structure and ground state.", "r²SCAN puts the magnetic metals Cr, Fe and Co too low in energy beside many of their compounds, so one that has been made can seem unstable, most of all where that element is among its competing phases.", "r²SCAN can give a metal moments that are too large, or that the real one lacks, and can choose the wrong order."], "values": {"sites": {"Ir": {"isomer_shift_mm_per_s": 0.65, "quadrupole_splitting_mm_per_s": -0.61, "Vzz_1e21_V_per_m2": -3.46, "asymmetry": 0.95, "Vzz_axis": "along its bonds to Fe and Ni", "contact_hyperfine_field_T": null}}}, "structure": {"cell": {"a": 8.074, "b": 3.64, "c": 5.772, "beta": 98.37}, "sites": [["Fe", "2a", 0, 0, 0], ["Ni", "4i", 0.142, 0, 0.4322], ["Ni", "4i", 0.4309, 0, 0.2939], ["Ir", "4i", 0.2859, 0, 0.8455]], "relaxed_in": "r²SCAN", "starting_structure": "a calculated one from the Alexandria database"}, "ground_state": {"method": "r²SCAN", "program": "dft", "energy_above_hull_meV_per_atom": 61, "magnetic_order": "ferromagnetic"}, "notes_on_the_results": {"notes": ["The parameters are for atoms at rest. Velocities are for the γ ray of 73 keV. The splitting has the sign of eQVzz, for the ground level's tabulated quadrupole moment Q of +751 mb (Stone, IAEA, INDC(NDS)-0833, 2021).", "At Ir the calculation gives a contact hyperfine field of −95.5 T, counted as positive along the crystal's net spin moment.", "By Löwdin's projections in the DFT code, Ir's d orbitals hold 8.09 electrons, and dxy + dx²−y² − (dxz + dyz)/2 − dz² is −0.02, with z along the axis of Vzz. These counts move charge from anions to cations, so they compare only between sites with like neighbours, and to about 0.03 electron. A positive imbalance makes Vzz more positive, but uneven p orbitals, which aren't counted, often outweigh it.", "The isomer shift is against Ir metal, from the density at the nucleus by a straight line that is fitted to the measured shifts of 7 sites. So few sites make the known error itself unsure, and five of them are complex ions, which we calculated in salts of our own choice."]}, "run_times": {"this_property": ["r²SCAN single point with electric field gradients (7 atoms, 4,732 k-points, spin-polarised): 68 s on 16 vCPUs (AMD EPYC).", "r²SCAN single point with electric field gradients on a coarser k-mesh as a check (7 atoms, 2,400 k-points, spin-polarised): 98 s on 16 vCPUs (Intel Xeon).", "r²SCAN single point (7 atoms, 1,280 k-points, spin-polarised): 87 s on 16 vCPUs (AMD EPYC).", "Together these used 67 vCPU-minutes."]}}